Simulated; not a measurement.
{"formula": "SnB2O3F2", "space_group": "P31m", "property": "relaxed structure and formation energy", "method": {"name": "r²SCAN", "program": "dft", "known_error": "On layered and molecular crystals in our tests, it missed measured formation enthalpies by 0.09 eV per atom on average, and without dispersion forces made volumes 4% too large. Its competing phases and elements may have used any of our builds. Put on one zero, their energies agreed within 0.13 meV per atom in nine of ten, but about one magnetic run in fifty ended in another state."}, "notes": ["A learned potential took the relaxation's first steps, and DFT finished it. No distortion of lower symmetry was looked for, except any that an order of spins or orbitals brings, so the crystal may be unstable against one.", "The values with spin–orbit coupling rest on a further run, with no atom moved. All the others leave it out.", "The hull is built from a list of measured and predicted phases of these elements, in the same method. Most of those were relaxed by a learned potential and then loosely by DFT, which in a few left the potential's cell as it was.", "Our list of phases has no other structure of this formula, so none was compared.", "The gap in r²SCAN is typically 20 to 30% too narrow, by our tests."], "values": {"formation_energy_eV_per_atom": -2.518, "energy_above_hull_meV_per_atom": 0, "cohesive_energy_eV_per_atom": 5.76, "band_gap_eV": 4.98, "gap_is_direct": false, "least_direct_gap_eV": 5.18, "density_g_per_cm3": 4.46, "volume_Å3_per_atom": 10.52, "magnetic_order": "none", "formation_energy_with_spin_orbit_eV_per_atom": -2.513, "band_gap_with_spin_orbit_eV": 4.93, "least_direct_gap_with_spin_orbit_eV": 5.13, "dimensions_of_bonding": 2, "is_polar": true, "nearest_neighbours_Å": {"B–F": 1.41, "B–O": 1.47, "Sn–O": 2.27}, "neighbours": {"Sn": "3 O at 2.27 Å [SnO₃ trigonal pyramid]", "B": "1 F at 1.41 Å and 3 O at 1.47 Å", "O": "2 B at 1.47 Å (124° apart) and 1 Sn at 2.27 Å", "F": "1 B at 1.41 Å"}, "lowest_mixture_of_other_formulas": [{"formula": "SnB5O7F3", "space_group": "Cmc2_1", "share_of_atoms": 0.714, "formation_energy_eV_per_atom": -2.576, "structure_is_by_analogy": true}, {"formula": "SnF2", "space_group": "Pbcn", "share_of_atoms": 0.161, "formation_energy_eV_per_atom": -2.406, "structure_is_from": "our own calculations"}, {"formula": "Sn3B3O7F", "space_group": "Pna2_1", "share_of_atoms": 0.125, "formation_energy_eV_per_atom": -2.148, "structure_is_from": "OQMD"}], "energy_above_that_mixture_meV_per_atom": -22}, "measured": ["Measured: band gap 5.1 eV (powder, UV-vis reflectance)."], "structure": {"cell": {"a": 4.509, "c": 4.78}, "sites": [["Sn", "1a", 0, 0, 0], ["B", "2b", "1/3", "2/3", 0.3987], ["O", "3c", 0.3941, 0, 0.2948], ["F", "2b", "1/3", "2/3", 0.6945]], "relaxed_in": "r²SCAN", "before_relaxation": {"source": "a calculated one from the Open Quantum Materials Database", "space_group": "P31m", "cell": {"a": 4.481, "c": 4.639}, "sites": [["Sn", "1a", 0, 0, 0], ["B", "2b", "1/3", "2/3", 0.427], ["O", "3c", 0.3903, 0, 0.3247], ["F", "2b", "1/3", "2/3", 0.74]]}}, "notes_on_the_results": {"notes": ["Through its 3 O, Sn shares corners with 6 B. Through its 3 O and 1 F, B shares corners with 3 Sn and 3 B (B–O–B 124°).", "The strongest bonds, judged by their lengths, form layers, and the shortest contact between those is Sn–F at 2.98 Å.", "The formation energy is relative to grey Sn, α-rhombohedral B, O₂ molecules and F₂ molecules.", "The SnF₂ in the mixture lies 4 meV per atom below a measured form, which is in space group C2/c (COD 1523455).", "The relaxed crystal is itself among the listed phases, one from OQMD.", "No moments survive from a start with parallel spins.", "The band gap is indirect, from a point near k = (0.67, −0.33, 0.15) to M. The least direct gap lies at M. Here k is in the reciprocal axes of the conventional cell."]}, "run_times": {"relaxation_and_ground_state": ["r²SCAN single point, 2 runs (8 atoms): 5 s (81 k-points) and 6 s (5×5×5 k-mesh, spin-polarised) on 4 vCPUs.", "r²SCAN relaxation, 2 runs (8 atoms): 8 s (8×8×8 k-mesh, 2 steps) and 9 s (5×5×5 k-mesh, 9 steps) on 4 vCPUs (Intel Xeon).", "r²SCAN single point with band energies, 2 runs (8 atoms, 5×5×5 k-mesh): 6 s (bands at 25 k-points) and 8 s (bands at 107 k-points) on 4 vCPUs (AMD EPYC).", "r²SCAN+SOC single point with band energies (8 atoms, 81 k-points, bands at 10 k-points): 8 s on 4 vCPUs (AMD EPYC).", "Together these used 3.3 vCPU-minutes."]}}